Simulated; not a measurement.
{"formula": "C17H22O5S", "space_group": "P1", "property": "relaxed structure and formation energy", "method": {"name": "r²SCAN+rVV10", "program": "dft", "known_error": "On molecular and organic crystals with hydrogen in our tests, none with a Hubbard U, it put 14 formation energies 0.1 eV per atom below their measured enthalpies, and made volumes 5% too small, on average. Its competing phases and elements may have used any of our builds. Put on one zero, their energies agreed within 0.13 meV per atom in nine of ten, but about one magnetic run in fifty ended in another state."}, "notes": ["The hull is built from a list of measured and predicted phases of these elements, in the same method. Most of those were relaxed by a learned potential and then loosely by DFT, which in a few left the potential's cell as it was.", "The formation energy leaves out zero-point energy, which matters with so much hydrogen.", "The cohesive energy is relative to free atoms, and not to free molecules.", "An organic compound can lie far above the hull and still keep, since its bonds change only over high barriers.", "The groups are judged by their atoms' distances, and leave out bonds to metals.", "A label such as C1 counts that element's sites, in the structure's order.", "The formation energy is relative to graphite, H₂ molecules, O₂ molecules and orthorhombic S₈.", "Our list of phases has no other structure of this formula, so none was compared.", "In a crystal of molecules, the gap in r²SCAN+rVV10 was typically 35 to 45% narrower than by G₀W₀ in our tests."], "structure": {"cell": {"a": 7.468, "b": 8.1, "c": 8.344, "alpha": 110.19, "beta": 100.9, "gamma": 115.61}, "sites": [["C", "1a", 0, 0, 0], ["C", "1a", -0.0017, 0.0728, 0.1761], ["C", "1a", 0.0566, 0.6261, 0.4395], ["C", "1a", 0.1102, 0.6673, 0.1113], ["C", "1a", 0.1949, 0.9852, 0.7859], ["C", "1a", 0.1962, 0.0615, 0.9778], ["C", "1a", 0.1953, 0.2033, 0.3352], ["C", "1a", 0.2216, 0.5836, 0.2036], ["C", "1a", 0.2632, 0.6686, 0.4091], ["C", "1a", 0.3711, 0.3788, 0.663], ["C", "1a", 0.3892, 0.1946, 0.1349], ["C", "1a", 0.3898, 0.2642, 0.3133], ["C", "1a", 0.6284, 0.9535, 0.5803], ["C", "1a", 0.6174, 0.9021, 0.0518], ["C", "1a", 0.7812, 0.1833, 0.6615], ["C", "1a", 0.9064, 0.6232, 0.1427], ["C", "1a", 0.9362, 0.7019, 0.3443], ["H", "1a", 0.0332, 0.873, 0.4122], ["H", "1a", 0.0736, 0.6024, 0.9628], ["H", "1a", 0.0856, 1.0028, 0.696], ["H", "1a", 0.1206, 0.4128, 0.1354], ["H", "1a", 0.2173, 0.8377, 0.1768], ["H", "1a", 0.3332, 0.6001, 0.4694], ["H", "1a", 0.3577, 0.0712, 0.792], ["H", "1a", 0.3246, 0.4045, 0.781], ["H", "1a", 0.3751, 0.623, 0.1885], ["H", "1a", 0.4466, 0.2893, 0.6592], ["H", "1a", 0.4859, 0.5289, 0.6761], ["H", "1a", 0.5418, 0.2478, 0.1191], ["H", "1a", 0.5425, 0.3695, 0.434], ["H", "1a", 0.494, 0.8977, 0.1043], ["H", "1a", 0.585, 0.7454, 0.9777], ["H", "1a", 0.6182, 0.9684, 0.9574], ["H", "1a", 0.7219, 0.2734, 0.7365], ["H", "1a", 0.8022, 0.2168, 0.5478], ["H", "1a", 0.7804, 0.654, 0.3548], ["H", "1a", 0.8505, 0.8956, 0.8766], ["H", "1a", 0.938, 0.2293, 0.7534], ["H", "1a", 0.9535, 0.4552, 0.3758], ["O", "1a", 0.1761, 0.2636, 0.501], ["O", "1a", 0.4196, 0.8932, 0.5052], ["O", "1a", 0.6829, 0.8322, 0.5785], ["O", "1a", 0.7295, 0.5289, 0.0163], ["O", "1a", 0.8174, 0.0311, 0.2109], ["S", "1a", 0.0923, 0.7058, 0.6823]], "relaxed_in": "r²SCAN+rVV10", "before_relaxation": {"source": "a measured one from the Crystallography Open Database", "space_group": "P1", "cell": {"a": 7.61, "b": 8.278, "c": 8.347, "alpha": 111.03, "beta": 99.8, "gamma": 115.26}, "sites": [["C", "1a", 0, 0, 0], ["C", "1a", 0.0013, 0.0729, 0.1774], ["C", "1a", 0.0546, 0.6258, 0.4342], ["C", "1a", 0.1001, 0.6523, 0.099], ["C", "1a", 0.1846, 0.9803, 0.7768], ["C", "1a", 0.1894, 0.0577, 0.9722], ["C", "1a", 0.193, 0.2017, 0.3322], ["C", "1a", 0.2092, 0.571, 0.1914], ["C", "1a", 0.2544, 0.6609, 0.3985], ["C", "1a", 0.3669, 0.3846, 0.6608], ["C", "1a", 0.3775, 0.1875, 0.1243], ["C", "1a", 0.3801, 0.259, 0.3048], ["C", "1a", 0.6091, 0.9414, 0.5663], ["C", "1a", 0.6301, 0.9057, 0.0655], ["C", "1a", 0.7534, 0.1633, 0.638], ["C", "1a", 0.9043, 0.616, 0.138], ["C", "1a", 0.9399, 0.7014, 0.3417], ["H", "1a", 0.0243, 0.8524, 0.404], ["H", "1a", 0.0626, 0.5822, 0.9631], ["H", "1a", 0.089, 0.9997, 0.7002], ["H", "1a", 0.1183, 0.4204, 0.1308], ["H", "1a", 0.1974, 0.8003, 0.1477], ["H", "1a", 0.3154, 0.5969, 0.4516], ["H", "1a", 0.3272, 0.0572, 0.7787], ["H", "1a", 0.3358, 0.4206, 0.7732], ["H", "1a", 0.343, 0.605, 0.1729], ["H", "1a", 0.4349, 0.3071, 0.6595], ["H", "1a", 0.4611, 0.5094, 0.6595], ["H", "1a", 0.5065, 0.2287, 0.1064], ["H", "1a", 0.5103, 0.3469, 0.4086], ["H", "1a", 0.517, 0.8968, 0.1103], ["H", "1a", 0.6066, 0.7692, 0.9997], ["H", "1a", 0.6313, 0.9626, 0.9807], ["H", "1a", 0.7073, 0.2399, 0.7207], ["H", "1a", 0.7518, 0.1918, 0.5336], ["H", "1a", 0.8028, 0.6587, 0.3552], ["H", "1a", 0.8698, 0.9101, 0.8961], ["H", "1a", 0.8965, 0.2048, 0.7069], ["H", "1a", 0.9575, 0.4741, 0.3696], ["O", "1a", 0.1758, 0.2632, 0.5008], ["O", "1a", 0.4059, 0.8803, 0.4878], ["O", "1a", 0.6627, 0.8263, 0.5747], ["O", "1a", 0.7327, 0.5233, 0.0165], ["O", "1a", 0.8258, 0.0339, 0.2185], ["S", "1a", 0.0926, 0.7096, 0.6781]]}}, "values": {"formation_energy_eV_per_atom": -0.264, "energy_above_hull_meV_per_atom": 178, "cohesive_energy_eV_per_atom": 4.7, "band_gap_eV": 3.56, "gap_is_direct": false, "least_direct_gap_eV": 3.58, "density_g_per_cm3": 1.44, "volume_Å3_per_atom": 8.7, "magnetic_order": "none", "covalent_groups_of_non_metals_per_formula_unit": {"C17H22O5S": 1}, "dimensions_of_bonding": 0, "is_polar": true, "nearest_neighbours_Å": {"C–H": 1.08, "C–O": 1.21, "C–C": 1.39, "C–S": 1.83}, "neighbours": {"C1, C11 and C12": "1 H at 1.08 Å and 2 C at 1.39 to 1.40 Å (C–C–C 120 to 121°)", "C2, C7 and C16": "1 O at 1.22 to 1.36 Å and 2 C at 1.39 to 1.51 Å", "C3": "1 H at 1.10 Å, 2 C at 1.52 and 1.54 Å (C–C–C 113°) and 1 S at 1.83 Å", "C4, C8 and C17": "2 H at 1.09 to 1.10 Å (106 to 108° apart) and 2 C at 1.50 to 1.54 Å (C–C–C 110 to 112°)", "C5": "2 H at 1.09 Å (110° apart), 1 C at 1.50 Å and 1 S at 1.83 Å (C–C–S 109°)", "C6": "3 C (1 at 1.39, 1 at 1.40 and 1 at 1.50 Å)", "C9": "1 H at 1.09 Å, 1 O at 1.46 Å and 2 C at 1.52 Å", "C10 and C14": "3 H at 1.09 to 1.10 Å and 1 O at 1.42 Å", "C13": "2 O at 1.21 and 1.35 Å (123° apart) and 1 C at 1.49 Å", "C15": "3 H at 1.09 Å and 1 C at 1.49 Å", "H1, H2, H3, H4, H5, H6, H7, H8, H9, H10, H11, H12, H13, H14, H15, H16, H17, H18, H19, H20, H21 and H22": "1 C at 1.08 to 1.10 Å", "O1, O2 and O5": "2 C at 1.35 to 1.46 Å (115 to 116° apart)", "O3 and O4": "1 C at 1.21 to 1.22 Å", "S": "2 C at 1.83 Å (104° apart)"}, "lowest_mixture_of_other_formulas": [{"formula": "CH4", "space_group": "I-43m", "share_of_atoms": 0.333, "formation_energy_eV_per_atom": -0.258, "structure_is_from": "the Materials Project"}, {"formula": "H2O", "space_group": "R-3", "share_of_atoms": 0.333, "formation_energy_eV_per_atom": -1.067, "structure_is_from": "the Materials Project"}, {"formula": "C", "share_of_atoms": 0.311}, {"formula": "S", "share_of_atoms": 0.022}], "energy_above_that_mixture_meV_per_atom": 178}, "measured": ["Measured at 100 K: a = 7.610 Å, b = 8.278 Å, c = 8.347 Å, α = 111.03°, β = 99.80° and γ = 115.26° (O'Byrne et al., Organic & biomolecular chemistry, 2010; COD 7153243). The relaxed volume is 4.5% smaller. In the measured cell, the relaxed fractional coordinates put every atom but H within 0.17 Å of its measured place, and every H within 0.33 Å. A measured place of H is often rough, above all where it was found with X-rays, which hardly see H and put it too near the atom that it is bonded to.", "Measured: volume 9.11 Å³/atom (100 K, diffraction)."], "notes_on_the_results": {"notes": ["DFT reaches this structure both by itself and after a learned potential has taken the relaxation's first steps. No distortion of lower symmetry was looked for, except any that an order of spins or orbitals brings, so the crystal may be unstable against one.", "The strongest bonds, judged by their lengths, form separate C₁₇H₂₂O₅S groups, and the shortest contact between those is H–H at 2.11 Å. Between atoms other than H it is C–O at 3.01 Å.", "No moments survive from a start with parallel spins.", "The band gap is indirect, from a point near k = (0.28, 0.34, −0.48) to the zone-boundary point k = (0, 0, 0.5). The least direct gap lies at the zone-boundary point k = (0.5, 0, −0.5). Here k is in the reciprocal axes of the conventional cell."]}, "run_times": {"relaxation_and_ground_state": ["The learned potential PET-MAD, first guess at the structure, which DFT may not use (45 atoms): 26 s on 4 vCPUs (Intel Xeon).", "r²SCAN+rVV10 single point, 2 runs (45 atoms, 3×3×3 k-mesh, spin-polarised): 14 to 15 s each on 16 vCPUs (AMD EPYC).", "r²SCAN+rVV10 relaxation, 3 runs (45 atoms): from 26 s (3×3×3 k-mesh, 11 steps) to 39 s (5×5×5 k-mesh, 2 steps) on 16 vCPUs (AMD EPYC), summing to 98 s.", "r²SCAN+rVV10 single point with band energies, 2 runs (45 atoms, 3×3×3 k-mesh): 19 s (bands at 55 k-points) and 26 s (bands at 125 k-points) on 16 vCPUs (AMD EPYC).", "Together these used 48 vCPU-minutes."]}}